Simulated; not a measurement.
{"formula": "CrN", "space_group": "P6_3/mmc", "property": "Bader charges", "method": {"name": "r²SCAN, with Bader's analysis of the density", "program": "our DFT code", "known_error": "In our tests on over 100 crystals, our DFT code's and VASP's mean charges of an element differed by 0.01 e in the median, and by about 0.3 e at most, in perchlorates, where our DFT code's match a calculation with all the electrons."}, "notes": ["A Bader charge is not an oxidation state: in a salt it's usually smaller, and in an alloy it also counts how the atoms share the space.", "Our own script averages the atoms' charges, and gives any maximum of the density on a bond between two like atoms of a non-metal or metalloid to those atoms.", "The remaining notes are on the crystal's structure and ground state.", "r²SCAN can choose the wrong magnetic order, or give one to a crystal that really has none."], "caution": "The crystal's structure or ground state is in some doubt; see the notes after the results.", "values": {"mean_charges_e": {"Cr": 1.56, "N": -1.56}, "mean_basin_volumes_Å3": {"Cr": 7.6, "N": 10.1}}, "structure": {"cell": {"a": 2.863, "c": 4.983}, "sites": [["Cr", "2a", 0, 0, 0], ["N", "2c", "1/3", "2/3", 0.25]], "relaxed_in": "r²SCAN", "starting_structure": "a calculated one from the Open Quantum Materials Database"}, "ground_state": {"method": "r²SCAN", "program": "our DFT code", "energy_above_hull_meV_per_atom": 22, "magnetic_order": "antiferromagnetic"}, "notes_on_the_results": {"notes": ["The remaining notes are on the crystal's structure and ground state.", "The crystal lies 22 meV per atom above another structure of this formula, a measured one (COD 9016422) in space group Fm-3m.", "A non-collinear magnetic order, of which none was calculated, is likely to be lower.", "In its magnetic order, a distortion strains the crystal by up to 0.7% and shifts atoms by up to 0.06 Å, which is averaged out in the structure that is given.", "Without a U, the gap in r²SCAN of a compound with moments on an open d shell can be several times too narrow."]}, "run_times": {"this_property": ["Our DFT code, r²SCAN single point with Bader charges (16 atoms, 256 k-points, spin-polarised): 20 s on 16 vCPUs (AMD EPYC)."]}}